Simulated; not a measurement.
{"series": "Guests making the same hops into vacancies of amorphous Ru₇₀Ta₃₀, in which only the guest changes", "guest": "Ag", "host": "amorphous Ru₇₀Ta₃₀", "what": "One Ag atom on a site of Ru, hopping into a vacancy of that site's element beside it. A real glass needn't diffuse by vacancies, which can close up, above all when it's warm.", "method": "Plane-wave PAW DFT in our DFT code, in neutral cells at the host's own lattice, with a Gaussian smearing of 0.1 eV and no vibrational terms. r²SCAN relaxed the atoms to about 0.025 eV/Å, and ran climbing-image elastic bands to 0.06, at the one k-point (¼, ¼, ¼) and without the program's default test that a top has only one unstable direction. Its energies are single points with a search for lower electronic states, on a shifted 2×2×2 mesh, with a smooth cutoff centred on 510 eV, and are extrapolated to no smearing. PBEsol and RPBE have the same structures, scaled to the host's volume in that functional, with no relaxation or search of their own, so a very low barrier can come out negative. They start from r²SCAN's state, or for a foreign guest from V to Ni afresh, with a moment on it.", "search": "The learned potential PET-MAD-S 1.6 tried 24 random vacancies, each with up to three of its nearest like atoms. 16 stayed open at both ends of a hop with a barrier, and each took its easiest such hop. r²SCAN ran 12 of them for the host's own atom, and these are among those that it confirmed. So they aren't a fair sample of all its sites, and probably favour that atom over a guest. A guest starts from that atom's band. The potential also relaxed three bowed paths for it, and r²SCAN ran the lowest that went another way, if that was about as low. Other neighbours' hops, and the vacancy's way back round the guest, weren't tried.", "definitions": "The substitution energy is that of exchanging a host atom for the guest, with both elements as reservoirs. It and the binding count from any lower state to which the host relaxed once its atom was put back (host_settled_by_eV). A vacancy's formation energy is against its own element too. The binding is positive where the guest makes the vacancy cheaper to form. The barrier is the path's top over its start. The activation over the host's own atom is the guest's barrier, less that atom's on the same hop and less the binding. An element's reference is its crystal, relaxed in each functional: face-centred cubic Ag; hexagonal close-packed Ru. A rate is (kT/h) exp(−barrier/kT), with that prefactor assumed, for a guest that is already at the start. It ignores the hop back, and so is no rate of diffusion. Neighbours lie within 0.45 Å of the sum of the two covalent radii. Charges and volumes are Bader's, and are null where the program warned of unstable basins at or beside the guest, and for Be, whose charges proved erratic. Moments are Hirshfeld's, and in a host that is otherwise no magnet a small one on the cell alone may be an artefact. atoms_near lists those within 3.6 Å of the guest, by their x, y and z from it in Å. band is at the one k-point, and gives each image's distance of the guest from its start in Å, and its energy in eV. Of the other bands, an unfinished one was usually stopped as too high, so its top is no saddle, and one to no well ends under 0.05 eV below its top. band's_warnings are the program's own codes. estimated_change_at_a_relaxed_volume_eV comes from the pressures and the bulk modulus, and isn't included in any value.", "lab_check": "This missed its check. In 14 cases in glasses of metals alone, changes between guests in the main method's mean activation over the host's own atom were set against those in measured activation energies of diffusion (Hahn et al., 1987; Dörner and Mehrer, 1991; Sharma et al., 1994; Faupel et al., 2003). They were off by a mean of 0.28 eV, or 99% of their measured size, and 3 of the 6 over 0.3 eV had the right sign. No barrier, binding, substitution energy or vacancy's energy was checked by itself.", "known_errors": "Sites differ, and one guest's barriers in one host scatter by a median 60% of their mean. A missed path leaves a barrier too high. Twice as many bowed paths from another seed moved 48 barriers by a mean of 0.000 eV (0.0% of their mean size). Going from the one k-point to the mesh moved 1309 barriers of voids and vacancies by a mean of 0.05 eV (5% of their mean size), and a 3×3×3 mesh then moved 16 voids' barriers by a mean of 0.02 eV (1% of their mean size). VASP's r²SCAN, on the same structures, differed from 23 barriers by a mean of 0.005 eV (0.5% of their mean size). The test of a top's order left 13 voids' barriers unchanged, 12 of them in metallic glasses. Three more, in trial cells of nitrides, gave no comparison, as the repeat found a lower start. No larger cell was tried.", "the_host": {"cells": "3 periodic cells with no surface, chosen from four or five for a low energy and no strong Bragg peak, though so small a cell can be partly ordered or demixed. Learned potentials quenched them from the melt (NEP89, under 1 GPa, at about 100 K/ps; PET-MAD-S 1.6 at about 60 K/ps). The learned PET-MAD-S 1.6 annealed each briefly and kept whichever of 460 or more local disturbances, swaps of unlike atoms among them, lowered it, and r²SCAN relaxed it to about zero stress. Such a glass can still settle further, and a deposited film can be more porous, less pure or crystalline.", "atoms_in_a_cell": {"Ru": 70, "Ta": 30}, "in_r²SCAN_without_spin": {"density_g_cm3": 13.65, "one_cell's_rough_bulk_modulus_GPa": 280, "states_at_the_Fermi_level_per_eV_and_atom": 0.82, "mean_Bader_charges_e": {"Ru": -0.55, "Ta": 1.28}}}, "over_the_hops": {"on_Ru_sites": {"substitution_energy_eV": {"count": 4, "mean": {"r²SCAN": 1.56, "PBEsol": 1.38, "RPBE": 1.51}, "r²SCAN's_range": [1.2, 1.93], "r²SCAN's_standard_error": 0.15, "methods'_agreement_beyond_0.05_eV": {"on_each_member's_sign": {"agree": 4, "disagree": 0}, "on_each_pair's_order": {"agree": 6, "disagree": 0}}}, "binding_to_the_vacancy_eV": {"count": 2, "mean": {"r²SCAN": 0.25, "PBEsol": 0.28, "RPBE": 0.26}, "r²SCAN's_range": [0.16, 0.33], "r²SCAN's_standard_error": 0.09, "methods'_agreement_beyond_0.05_eV": {"on_each_member's_sign": {"agree": 2, "disagree": 0}, "on_each_pair's_order": {"agree": 1, "disagree": 0}}}, "barrier_eV": {"count": 2, "mean": {"r²SCAN": 0.14, "PBEsol": 0.11, "RPBE": 0.09}, "r²SCAN's_range": [0.09, 0.19], "r²SCAN's_standard_error": 0.05, "methods'_agreement_beyond_0.05_eV": {"on_each_member's_sign": {"agree": 1, "disagree": 0, "too_close_to_tell": 1}, "on_each_pair's_order": {"agree": 1, "disagree": 0}}}, "activation_over_the_host's_own_atom_eV": {"count": 2, "mean": {"r²SCAN": -0.67, "PBEsol": -0.62, "RPBE": -0.64}, "r²SCAN's_range": [-0.87, -0.47], "r²SCAN's_standard_error": 0.2, "methods'_agreement_beyond_0.05_eV": {"on_each_member's_sign": {"agree": 2, "disagree": 0}, "on_each_pair's_order": {"agree": 1, "disagree": 0}}}}}, "hops": [{"hop": 1, "cell": 1, "between_sites_of": "Ru", "no_barrier": "From both sites the guest relaxed to within 1 Å of one place, so it makes no hop between them.", "no_binding": "The guest's places with and without the vacancy are 2.3 Å apart, so the difference between two sites would count as binding.", "doubts": ["At the start, the guest lies over 1 Å from its place in the hop of the host's own atom."], "substitution_energy_eV": {"r²SCAN": 1.61, "PBEsol": 1.43, "RPBE": 1.56}, "barrier_of_the_host's_own_atom_eV": {"r²SCAN": 0.1, "PBEsol": 0.12, "RPBE": 0.08}, "vacancy's_formation_energy_with_no_guest_eV": {"r²SCAN": 2.26, "PBEsol": 2.39, "RPBE": 2.13}, "in_r²SCAN": {"with_no_vacancy": {"distance_from_the_site_Å": 0.1, "neighbours": {"Ru": {"count": 7, "shortest_Å": 2.58, "mean_Å": 2.74}, "Ta": {"count": 5, "shortest_Å": 2.71, "mean_Å": 2.99}}, "charge_e": -0.41, "volume_Å³": 15.6, "moment_μB": 0.0}, "at_the_start": {"neighbours": {"Ru": {"count": 8, "shortest_Å": 2.63, "mean_Å": 2.81}, "Ta": {"count": 4, "shortest_Å": 2.82, "mean_Å": 2.95}}, "charge_e": -0.38, "volume_Å³": 16.7, "moment_μB": 0.0, "atoms_near": "Ru 1.86 0.82 -1.66; Ru -1.27 1.76 1.58; Ru -0.95 -0.95 2.38; Ru 2.00 -1.69 -1.01; Ta -2.76 -0.44 -0.38; Ru -0.96 -2.66 0.11; Ru 2.66 0.08 1.07; Ta 1.41 2.42 0.69; Ru 1.27 -2.19 1.40; Ta -0.35 -1.96 -2.11; Ru -1.78 2.25 -0.92; Ta 0.76 0.83 2.98"}}}, {"hop": 2, "cell": 1, "between_sites_of": "Ru", "barrier_eV": {"r²SCAN": 0.19, "PBEsol": 0.18, "RPBE": 0.15}, "end_over_start_eV": {"r²SCAN": 0.07, "PBEsol": -0.03, "RPBE": 0.05}, "substitution_energy_eV": {"r²SCAN": 1.2, "PBEsol": 1.06, "RPBE": 1.16}, "binding_to_the_vacancy_eV": {"r²SCAN": 0.33, "PBEsol": 0.35, "RPBE": 0.34}, "activation_over_the_host's_own_atom_eV": {"r²SCAN": -0.87, "PBEsol": -0.75, "RPBE": -0.79}, "barrier_of_the_host's_own_atom_eV": {"r²SCAN": 0.73, "PBEsol": 0.59, "RPBE": 0.6}, "vacancy's_formation_energy_with_no_guest_eV": {"r²SCAN": 1.23, "PBEsol": 1.34, "RPBE": 1.17}, "log10_of_the_hop's_rate_per_s": {"100 °C": {"r²SCAN": 10.3, "PBEsol": 10.4, "RPBE": 10.9, "spread": 0.6}, "400 °C": {"r²SCAN": 11.7, "PBEsol": 11.8, "RPBE": 12.0, "spread": 0.3}}, "in_r²SCAN": {"with_no_vacancy": {"distance_from_the_site_Å": 0.1, "neighbours": {"Ru": {"count": 9, "shortest_Å": 2.66, "mean_Å": 2.87}, "Ta": {"count": 4, "shortest_Å": 2.7, "mean_Å": 2.92}}, "charge_e": -0.33, "volume_Å³": 15.6, "moment_μB": 0.0}, "at_the_start": {"neighbours": {"Ru": {"count": 8, "shortest_Å": 2.74, "mean_Å": 2.9}, "Ta": {"count": 4, "shortest_Å": 2.7, "mean_Å": 2.9}}, "charge_e": -0.33, "volume_Å³": 17.1, "moment_μB": 0.0, "atoms_near": "Ta -2.21 -1.02 -1.16; Ta 1.47 1.71 1.51; Ru -1.17 1.86 1.64; Ru 1.80 -1.21 -1.72; Ru 2.02 -1.67 0.90; Ru -2.26 -0.63 1.66; Ru 0.12 -2.83 -0.67; Ru -0.82 0.47 -2.76; Ru 2.94 0.66 -0.32; Ta -0.38 -2.35 1.97; Ta 1.45 1.54 -2.28; Ru 0.09 -0.10 3.17"}, "at_the_top": {"neighbours": {"Ru": {"count": 7, "shortest_Å": 2.7, "mean_Å": 3.01}, "Ta": {"count": 4, "shortest_Å": 2.68, "mean_Å": 2.9}}, "charge_e": -0.26, "volume_Å³": 17.7, "moment_μB": 0.0, "atoms_near": "Ta 1.73 0.72 1.92; Ru -0.52 -0.23 -2.64; Ru -0.92 1.19 2.27; Ta -1.87 -1.77 -1.01; Ta 1.73 0.94 -2.21; Ru 1.90 -1.71 -1.52; Ru -1.88 -1.41 1.88; Ru -2.92 0.69 0.74; Ta -2.38 1.48 -1.51; Ru 3.22 0.15 -0.22; Ru 2.41 -2.14 0.94; Ru 0.44 -3.41 -0.40"}, "moving_most_across_the_top": "the guest", "at_the_end": {"neighbours": {"Ru": {"count": 8, "shortest_Å": 2.68, "mean_Å": 2.93}, "Ta": {"count": 4, "shortest_Å": 2.72, "mean_Å": 2.84}}, "charge_e": -0.35, "volume_Å³": 17.0, "moment_μB": 0.0}, "jump_Å": 1.65, "neighbours_left_behind": 6, "other_atoms_that_moved_over_1_Å": [], "band": [[0.0, 0.0], [0.0, 0.01], [0.1, 0.07], [0.1, 0.08], [0.5, 0.13], [0.8, 0.17], [1.0, 0.15], [1.4, 0.07], [1.6, 0.05], [1.7, 0.04], [1.6, 0.03]], "moved_with_spin": false, "rise_in_the_cell's_pressure_from_start_to_top_GPa": 0.03, "estimated_change_at_a_relaxed_volume_eV": {"barrier": 0.0}}}, {"hop": 3, "cell": 2, "between_sites_of": "Ru", "no_barrier": "The guest hardly rests at its start, as its path rises by under 0.05 eV, on the band or in the single points.", "no_binding": "The pair falls from its start with hardly any barrier, so that is no resting place.", "substitution_energy_eV": {"r²SCAN": 1.93, "PBEsol": 1.71, "RPBE": 1.84}, "barrier_of_the_host's_own_atom_eV": {"r²SCAN": 0.7, "PBEsol": 0.56, "RPBE": 0.57}, "vacancy's_formation_energy_with_no_guest_eV": {"r²SCAN": 2.41, "PBEsol": 2.62, "RPBE": 2.3}, "in_r²SCAN": {"with_no_vacancy": {"distance_from_the_site_Å": 0.2, "neighbours": {"Ru": {"count": 8, "shortest_Å": 2.6, "mean_Å": 2.67}, "Ta": {"count": 4, "shortest_Å": 2.65, "mean_Å": 3.13}}, "charge_e": -0.36, "volume_Å³": 15.0, "moment_μB": 0.0}, "at_the_start": {"neighbours": {"Ru": {"count": 8, "shortest_Å": 2.6, "mean_Å": 2.83}, "Ta": {"count": 3, "shortest_Å": 2.75, "mean_Å": 3.01}}, "charge_e": -0.26, "volume_Å³": 16.4, "moment_μB": 0.0, "atoms_near": "Ru -0.63 -2.10 -1.39; Ru -1.27 -0.72 2.17; Ru -0.04 2.08 1.67; Ru 1.54 -0.75 -2.14; Ta 1.68 2.02 -0.80; Ru 1.39 -1.38 1.99; Ta -0.86 0.79 -2.57; Ru -0.79 2.73 -0.77; Ru 2.98 -0.29 0.07; Ru 1.88 -2.70 -0.26; Ru -2.64 1.90 0.84; Ta -0.49 -3.27 1.02"}}}, {"hop": 4, "cell": 3, "between_sites_of": "Ru", "barrier_eV": {"r²SCAN": 0.09, "PBEsol": 0.04, "RPBE": 0.04}, "end_over_start_eV": {"r²SCAN": -0.99, "PBEsol": -1.03, "RPBE": -0.95}, "substitution_energy_eV": {"r²SCAN": 1.48, "PBEsol": 1.34, "RPBE": 1.46}, "binding_to_the_vacancy_eV": {"r²SCAN": 0.16, "PBEsol": 0.2, "RPBE": 0.18}, "activation_over_the_host's_own_atom_eV": {"r²SCAN": -0.47, "PBEsol": -0.49, "RPBE": -0.48}, "barrier_of_the_host's_own_atom_eV": {"r²SCAN": 0.39, "PBEsol": 0.33, "RPBE": 0.33}, "vacancy's_formation_energy_with_no_guest_eV": {"r²SCAN": 1.48, "PBEsol": 1.52, "RPBE": 1.36}, "log10_of_the_hop's_rate_per_s": {"100 °C": {"r²SCAN": 11.7, "PBEsol": 12.3, "RPBE": 12.4, "spread": 0.7}, "400 °C": {"r²SCAN": 12.5, "PBEsol": 12.8, "RPBE": 12.9, "spread": 0.4}}, "in_r²SCAN": {"with_no_vacancy": {"distance_from_the_site_Å": 0.2, "neighbours": {"Ru": {"count": 6, "shortest_Å": 2.63, "mean_Å": 2.7}, "Ta": {"count": 5, "shortest_Å": 2.57, "mean_Å": 2.83}}, "charge_e": -0.54, "volume_Å³": 15.7, "moment_μB": 0.0}, "at_the_start": {"neighbours": {"Ru": {"count": 5, "shortest_Å": 2.56, "mean_Å": 2.71}, "Ta": {"count": 5, "shortest_Å": 2.62, "mean_Å": 2.83}}, "charge_e": -0.56, "volume_Å³": 16.8, "moment_μB": 0.0, "atoms_near": "Ru -1.63 -1.81 -0.78; Ta -0.47 1.42 -2.15; Ru 2.52 -0.46 0.62; Ru -1.04 1.74 1.71; Ta 0.75 -0.05 2.61; Ru 0.65 -2.65 0.37; Ta 1.40 -1.62 -1.91; Ta -2.79 0.95 0.01; Ru 2.05 0.97 -1.90; Ta 1.27 2.69 0.21; Ru -1.50 3.20 -0.53"}, "at_the_top": {"neighbours": {"Ru": {"count": 5, "shortest_Å": 2.51, "mean_Å": 2.75}, "Ta": {"count": 6, "shortest_Å": 2.61, "mean_Å": 3.05}}, "charge_e": -0.5, "volume_Å³": 17.3, "moment_μB": 0.0, "atoms_near": "Ru -1.34 -1.44 -1.57; Ta 1.31 0.54 2.19; Ru 1.08 -2.40 -0.26; Ru -0.56 2.26 1.24; Ta -0.12 1.57 -2.32; Ru 2.82 -0.01 0.07; Ta -2.45 1.43 -0.40; Ru 0.20 -2.24 2.19; Ta 1.75 -1.10 -2.37; Ta -2.34 0.25 2.41; Ta 1.66 3.07 -0.25"}, "moving_most_across_the_top": "the guest", "at_the_end": {"neighbours": {"Ru": {"count": 5, "shortest_Å": 2.69, "mean_Å": 2.83}, "Ta": {"count": 5, "shortest_Å": 2.75, "mean_Å": 2.87}}, "charge_e": -0.54, "volume_Å³": 17.7, "moment_μB": 0.0}, "jump_Å": 2.75, "neighbours_left_behind": 5, "other_atoms_that_moved_over_1_Å": ["Ta 1.2"], "band": [[0.0, 0.0], [0.3, 0.07], [0.8, 0.11], [1.6, -0.16], [2.3, -0.65], [2.6, -0.9], [2.8, -1.06]], "moved_with_spin": false, "rise_in_the_cell's_pressure_from_start_to_top_GPa": -0.13, "estimated_change_at_a_relaxed_volume_eV": {"barrier": 0.0}}}], "run_times": ["r²SCAN relaxations and elastic bands in our DFT code, for a hop into a vacancy, 3 runs (99 atoms): 30 to 74 s each on one H200.", "searches for lower electronic states, and single points in r²SCAN, PBEsol and RPBE, in our DFT code, 6 runs (99 to 100 atoms): 44 to 164 s each on one H200.", "a search for paths on the learned potential PET-MAD-S 1.6, 4 runs (99 atoms): 148 to 406 s each on 4 vCPUs (AMD EPYC).", "r²SCAN relaxations and elastic bands in our DFT code, for a hop into a vacancy, 4 runs (99 atoms): 377 to 1,814 s each on 16 vCPUs (Intel Xeon 6975P-C, Intel Xeon Platinum 8488C).", "searches for lower electronic states, and single points in r²SCAN, PBEsol and RPBE, in our DFT code, 5 runs (99 to 100 atoms): 60 to 163 s each on one H100.", "r²SCAN relaxations in our DFT code, of a guest on the host's site, 4 runs (100 atoms): 203 to 615 s each on 8 vCPUs (AMD EPYC, Intel Xeon).", "searches for lower electronic states, and single points in r²SCAN, PBEsol and RPBE, in our DFT code, 4 runs (100 atoms): 1,816 to 2,429 s each on 16 vCPUs (AMD EPYC 9755, Intel Xeon 6975P-C).", "r²SCAN relaxations and elastic bands in our DFT code, for a hop into a vacancy (99 atoms): 37 s on one H100.", "r²SCAN relaxation of an element's crystal in our DFT code, 2 runs (1 to 2 atoms): 8 to 12 s each on 8 vCPUs (AMD EPYC).", "PBEsol relaxation of an element's crystal in our DFT code, 2 runs (1 to 2 atoms): 6 to 9 s each on 8 vCPUs (AMD EPYC).", "RPBE relaxation of an element's crystal in our DFT code, 2 runs (1 to 2 atoms): 7 to 8 s each on 8 vCPUs (AMD EPYC)."]}